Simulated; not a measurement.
{"formula": "Ba3(BO3)2", "space_group": "R-3c", "property": "effective masses", "method": {"name": "r²SCAN without spin–orbit coupling or phonons, as the bare bands' conductivity masses, averaged over each edge's carriers at 300 K", "program": "The DFT code and BoltzTraP2 26.3.1", "known_error": "We have no test on bands as narrow as its holes', whose masses depend strongly on the functional, and whose real carriers often hop as small polarons, while in our tests the electrons' masses of 12 semiconductors were 8% off HSE06's."}, "notes": ["A carrier's mass is the harmonic mean over directions.", "The distance to the next band is the least at one k-point, among the states within 0.1 eV of the edge.", "Coordinates of k are in the reciprocal axes of the conventional cell.", "The remaining notes are on the crystal's structure and ground state.", "The gap in r²SCAN is typically 20 to 30% too narrow, by our tests."], "caution": "Some of these results are doubtful; see the notes after them.", "values": {"electron_mass_mₑ": 0.51, "electron_masses_by_direction_mₑ": {"in the ab plane": 0.62, "along c": 0.37}, "electron_density_of_states_mass_mₑ": 0.51, "effective_density_of_conduction_states_at_300_K_per_cm3": 9.2e+18, "conduction_bottom_at": "Γ", "distance_to_the_next_conduction_band_eV": 0.31, "hole_mass_mₑ": 16, "hole_masses_by_direction_mₑ": {"in the ab plane": 15, "along c": 19}, "hole_density_of_states_mass_mₑ": 25, "effective_density_of_valence_states_at_300_K_per_cm3": 3e+21, "valence_top_at": "near k = (0, 0.07, 1.19)", "distance_to_the_next_valence_band_eV": 0.0}, "structure": {"cell": {"a": 9.518, "c": 13.515}, "sites": [["Ba", "18e", 0.3487, 0, 0.25], ["B", "12c", 0, 0, 0.114], ["O", "36f", 0.0059, 0.1491, 0.3864]], "relaxed_in": "r²SCAN", "starting_structure": "a calculated one from the Materials Project"}, "ground_state": {"method": "r²SCAN", "program": "dft", "energy_above_hull_meV_per_atom": 7, "magnetic_order": "none"}, "notes_on_the_results": {"notes": ["A check of the slopes at some points suggests that the interpolation makes the holes about 9% too heavy.", "The remaining notes are on the crystal's structure and ground state.", "The crystal lies 7 meV per atom above another structure of this formula, one from our own calculations in space group C2/c."]}, "run_times": {"this_property": ["r²SCAN single point with band energies, 5 runs (22 atoms, 32 k-points): from 8 s (bands at 26 k-points) to 32 s (bands at 254 k-points) on 16 vCPUs (AMD EPYC), summing to 1.8 min.", "r²SCAN single point with band energies, 2 runs (22 atoms, 32 k-points): 10 s (bands at 1 k-point) and 17 s (bands at 19 k-points) on 4 vCPUs (AMD EPYC).", "BoltzTraP2, band interpolation and Boltzmann transport (22 atoms, 14 bands, 433 irreducible k-points): 17 s on 4 vCPUs (AMD EPYC).", "Together these used 31 vCPU-minutes."]}}